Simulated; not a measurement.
{"formula": "Rb2UBrCl6", "space_group": "P1", "property": "electric field gradients and quadrupole couplings", "method": {"name": "r²SCAN+U (U = 1 eV on uranium)", "program": "dft", "known_error": "In our tests on 74 crystals, none a known magnet or with a U, 83 quadrupole couplings lay typically 10% from the measured ones, but small ones can be far off, and in four salts with nearly degenerate d orbitals Fe's Mössbauer splittings were mostly 1.6 to 3 times too large."}, "notes": ["The gradients are for atoms at rest. Vzz is the tensor's principal value of largest size. A coupling is the size of eQVzz/h, for the isotope's tabulated quadrupole moment Q (Stone, IAEA, INDC(NDS)-0833, 2021). A site's number counts its element's sites in the structure's order.", "Spin–orbit coupling is left out, which can move the gradients at and beside U. In our tests it moved some heavy elements' by next to nothing, and Bi's in Bi₂Se₃ by over half.", "The gradients are those of the magnetic state, whose order, uneven filling of the orbitals or slight distortion can give a site a gradient or an asymmetry that the structure's symmetry forbids. Where it makes a site's atoms differ, the largest is given. An NQR line leaves out the hyperfine field of that order, which would split it.", "The remaining notes are on the crystal's structure and ground state.", "The ground state's moments on uranium are the spins alone, without the orbital moments that spin–orbit coupling brings. The real moments on uranium, and their order, may be quite different, or they may vanish.", "In our tests on UO₂, CeO₂ and CeF₃, the gap in r²SCAN+U was about 1 to 3 eV too narrow (against the measured gaps in Chen and Kaltsoyannis, J. Phys. Chem. C 126, 11426, 2022; Lukens et al., Chemical Science, 2023; and Itoh et al., Journal of Luminescence, 2009).", "With spin–orbit coupling a gap in r²SCAN+U is usually too narrow, so it needn't be nearer the real one than the gap without.", "r²SCAN+U can choose the wrong magnetic order, or give one to a crystal that really has none."], "caution": "Some of these results are doubtful; see the notes after them.", "values": {"sites": {"Rb1": {"Vzz_1e21_V_per_m2": -6.75, "asymmetry": 0.41, "isotope": "87Rb", "quadrupole_coupling_size_MHz": 21.8, "highest_NQR_line_MHz": 11.2}, "Rb2": {"Vzz_1e21_V_per_m2": -3.51, "asymmetry": 0.11, "isotope": "87Rb", "quadrupole_coupling_size_MHz": 11.3, "highest_NQR_line_MHz": 5.68}, "U": {"Vzz_1e21_V_per_m2": null}, "Br": {"Vzz_1e21_V_per_m2": -2.96, "asymmetry": 0.58, "isotope": "79Br", "quadrupole_coupling_size_MHz": 22.1, "highest_NQR_line_MHz": 11.7}, "Cl1": {"Vzz_1e21_V_per_m2": 5.15, "asymmetry": 0.3, "Vzz_axis": "towards a neighbouring U", "isotope": "35Cl", "quadrupole_coupling_size_MHz": 10.2, "highest_NQR_line_MHz": 5.16}, "Cl2": {"Vzz_1e21_V_per_m2": 5.15, "asymmetry": 0.53, "Vzz_axis": "towards a neighbouring U", "isotope": "35Cl", "quadrupole_coupling_size_MHz": 10.2, "highest_NQR_line_MHz": 5.32}, "Cl3": {"Vzz_1e21_V_per_m2": 4.79, "asymmetry": 0.44, "Vzz_axis": "towards a neighbouring U", "isotope": "35Cl", "quadrupole_coupling_size_MHz": 9.47, "highest_NQR_line_MHz": 4.89}, "Cl4": {"Vzz_1e21_V_per_m2": 4.81, "asymmetry": 0.01, "Vzz_axis": "towards a neighbouring U", "isotope": "35Cl", "quadrupole_coupling_size_MHz": 9.5, "highest_NQR_line_MHz": 4.75}, "Cl5": {"Vzz_1e21_V_per_m2": 5.46, "asymmetry": 0.14, "Vzz_axis": "towards a neighbouring U", "isotope": "35Cl", "quadrupole_coupling_size_MHz": 10.8, "highest_NQR_line_MHz": 5.41}, "Cl6": {"Vzz_1e21_V_per_m2": 5.45, "asymmetry": 0.18, "Vzz_axis": "towards a neighbouring U", "isotope": "35Cl", "quadrupole_coupling_size_MHz": 10.8, "highest_NQR_line_MHz": 5.41}}}, "structure": {"cell": {"a": 6.549, "b": 7.219, "c": 9.143, "alpha": 107.34, "beta": 90.73, "gamma": 95.45}, "sites": [["Rb", "1a", 0, 0, 0], ["Rb", "1a", 0.508, 0.829, 0.5536], ["U", "1a", 1.0512, 0.3123, 0.4996], ["Br", "1a", 0.491, 0.9455, 0.9257], ["Cl", "1a", 0.1383, 0.9664, 0.3631], ["Cl", "1a", 0.2229, 0.4282, 0.2901], ["Cl", "1a", 0.3829, 0.3898, 0.6554], ["Cl", "1a", 0.7217, 0.2253, 0.3383], ["Cl", "1a", 0.8804, 0.1964, 0.709], ["Cl", "1a", 0.9648, 0.6611, 0.6271]], "relaxed_in": "r²SCAN+U (U = 1 eV on uranium)", "starting_structure": "a calculated one from the Alexandria database"}, "ground_state": {"method": "r²SCAN+U", "program": "dft", "energy_above_hull_meV_per_atom": 58, "magnetic_order": "ferromagnetic", "kind_of_order_is_decided_in_this_method": false}, "notes_on_the_results": {"notes": ["In 10²¹ V/m², Vzz comes out as −6.61 (asymmetry 0.85) at U. That isn't given as a value, since the f shell may be partly filled, and this calculation can't be relied on for which of its orbitals are filled.", "By Löwdin's projections, Cl2's p orbital along the axis of Vzz holds 1.69 electrons, and the two across it 1.82 each on average; Cl5's p orbital along the axis of Vzz holds 1.69 electrons, and the two across it 1.82 each on average; Cl6's p orbital along the axis of Vzz holds 1.70 electrons, and the two across it 1.83 each on average. These counts move charge from anions to cations, so they compare only between sites with like neighbours, and to about 0.03 electron. In our tests an imbalance of under 0.2 electron followed the gradient poorly.", "Where the asymmetry is near 1, Vzz's sign and axis say little.", "The remaining notes are on the crystal's structure and ground state.", "The crystal's relaxation moved far from the starting structure.", "The magnetic order is undecided, since the lowest states are too close to rank with confidence.", "The gap depends on the order: in r²SCAN+U and on the same k-points, another state, with opposed spins and no net moment, has a gap that is 0.06 eV wider.", "The electrons with a U may settle in several states, and this is the lowest that a search found in this cell."]}, "run_times": {"this_property": ["r²SCAN+U single point with electric field gradients (10 atoms, 96 k-points, spin-polarised): 38 s on 16 vCPUs (AMD EPYC).", "r²SCAN+U single point (10 atoms, 96 k-points, spin-polarised): 80 s on 16 vCPUs (Intel Xeon).", "Together these used 31 vCPU-minutes."]}}